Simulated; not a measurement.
{"formula": "C14H13Cl2NO2S", "space_group": "P-1", "property": "refractive index and optical absorption", "method": {"name": "r²SCAN+rVV10 by independent particles, moved to HSE06's gap, without excitons, local fields, phonons or spin–orbit coupling", "program": "dft", "known_error": "In our tests on three crystals of molecules or rare-gas atoms the refractive index was 6 to 9% too high, partly because their relaxed cells are denser than the measured ones."}, "notes": ["Local fields, which are strong in a molecule or a molecular ion, would lower the index most along its bonds, and can halve the birefringence, though they hardly changed a carbonate's.", "The onsets rest on HSE06's gap, which is too narrow in such crystals, and leave out excitons, which lower a real edge and so take back much of that error, or reverse it. In our two tests, that gap lay 0.3 and 0.4 eV above the measured edge of absorption.", "Coordinates of k are in the reciprocal axes of the conventional cell.", "The remaining notes are on the crystal's structure and ground state.", "In a crystal of molecules, the gap in r²SCAN+rVV10 was typically 35 to 45% narrower than by G₀W₀ in our tests."], "structure": {"cell": {"a": 8.069, "b": 8.228, "c": 10.402, "alpha": 86.15, "beta": 88.26, "gamma": 85.66}, "sites": [["C", "2i", 0.0281, 0.2822, 0.0947], ["C", "2i", 0.0639, 0.0316, 0.8339], ["C", "2i", 0.1008, 0.0055, 0.1669], ["C", "2i", 0.1491, 0.1606, 0.1305], ["C", "2i", 0.1393, 0.7488, 0.9046], ["C", "2i", 0.1846, 0.6778, 0.5786], ["C", "2i", 0.183, 0.9073, 0.8688], ["C", "2i", 0.2392, 0.173, 0.5434], ["C", "2i", 0.2879, 0.369, 0.3529], ["C", "2i", 0.3659, 0.6608, 0.6096], ["C", "2i", 0.3521, 0.2681, 0.4554], ["C", "2i", 0.3935, 0.4478, 0.2668], ["C", "2i", 0.4351, 0.5676, 0.7159], ["C", "2i", 0.4767, 0.7424, 0.5273], ["H", "2i", 0.0634, 0.4039, 0.0659], ["H", "2i", 0.0991, 0.1544, 0.8098], ["H", "2i", 0.1091, 0.7386, 0.6527], ["H", "2i", 0.1363, 0.5586, 0.5708], ["H", "2i", 0.1675, 0.7489, 0.4872], ["H", "2i", 0.1462, 0.2545, 0.5902], ["H", "2i", 0.155, 0.3832, 0.3383], ["H", "2i", 0.2787, 0.1857, 0.1277], ["H", "2i", 0.1718, 0.0909, 0.4889], ["H", "2i", 0.3081, 0.1001, 0.6182], ["H", "2i", 0.3637, 0.6592, 0.9817], ["H", "2i", 0.3433, 0.5202, 0.1844], ["H", "2i", 0.4263, 0.8174, 0.4457], ["O", "2i", 0.1633, 0.4262, 0.7923], ["O", "2i", 0.4215, 0.361, 0.9166], ["N", "2i", 0.2596, 0.6217, 0.9421], ["S", "2i", 0.3145, 0.4765, 0.8416], ["Cl", "2i", 0.2507, 0.8511, 0.2112], ["Cl", "2i", 0.3882, 0.9532, 0.8694]], "relaxed_in": "r²SCAN+rVV10", "starting_structure": "a measured one from the Crystallography Open Database"}, "values": {"refractive_index_at_long_wavelengths": 1.79, "electronic_permittivity": 3.2, "refractive_index_at_589_nm": 1.83, "refractive_index_at_589_nm_by_polarisation": {"at 32° from c": 1.63, "at 36° from b": 1.88, "nearly perpendicular to the bc plane": 1.98}, "birefringence_at_long_wavelengths": 0.317, "birefringence_at_589_nm": 0.355, "abbe_number": 23, "onset_of_direct_absorption_at_1_per_μm_eV": 4.5, "onset_above_band_gap_eV": 0.02, "onset_of_direct_absorption_at_10_per_μm_eV": 4.8, "direct_absorption_at_589_nm_per_μm": 0, "efficiency_of_an_ideal_solar_cell_0.5_μm_thick_by_direct_absorption_percent": 0.0}, "ground_state": {"method": "r²SCAN+rVV10", "program": "dft", "energy_above_hull_meV_per_atom": 249, "magnetic_order": "none"}, "notes_on_the_results": {"notes": ["Every transition is moved up by 0.78 eV, which makes the least direct gap 4.50 eV, as in HSE06. The band gap in HSE06 is 4.48 eV, and without phonons nothing is absorbed between the two.", "The transition across r²SCAN+rVV10's least direct gap, at the zone-boundary point k = (0.5, 0, 0.5), is weak: its Kane energy 2|p|²/m is 0.70 eV, as a mean over polarisations. The first transition at that point whose mean Kane energy is 1 eV or more lies 0.57 eV higher.", "Some polarisation reaches 1 per μm at 4.50 eV, and at 4.92 eV all of them do, a spread of 0.42 eV. The first polarisation lies at 45° from b and the last at 37° from b, 54° apart.", "Up to 12 eV, the mean ε₂, smoothed by 0.1 eV, has peaks of 6.6 at 5.3 eV and 0.75 at 7.4 eV.", "The remaining notes are on the crystal's structure and ground state.", "Its volume ends 7% smaller than in the measured structure from which it began. The calculation leaves out thermal and zero-point expansion."]}, "run_times": {"this_property": ["HSE06 single point with band energies (66 atoms, 8 k-points, bands at 4 k-points): 30 s on 32 vCPUs (Intel Xeon).", "r²SCAN+rVV10 single point with independent-particle optics (66 atoms, 24 k-points, 269 bands, k·p interpolation between the k-points): 31 s on 16 vCPUs (AMD EPYC).", "r²SCAN+rVV10 single point with independent-particle optics (66 atoms, 24 k-points, 1 k-point for the optics, 101 empty bands): 29 s on 16 vCPUs (AMD EPYC).", "Together these used 32 vCPU-minutes."]}}